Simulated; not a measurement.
{"formula": "ZnAl2O4", "space_group": "Fd-3m", "property": "self-trapping of a carrier as a small polaron", "of": {"carrier": "hole"}, "method": {"name": "r²SCAN supercell at one k-point, searched from several distortions in PBEsol, with the carrier's self-interaction avoided by taking its energy from an orbital of the distorted, neutral cell and its forces from a run with a twentieth of it, and corrected for the cell's size", "program": "VASP 6.6.1, with our DFT code for the permittivities, and pydefect 0.10.1 for the correction", "known_error": "In 34 cases in oxides and halides, of which only three were free holes, it agreed with measurement on whether a carrier traps itself."}, "notes": ["The supercell has 84 atoms, and its images lie 9.9 Å apart. In that cell, at one mean-value k-point, away from Γ, VASP relaxed three starting distortions with PBEsol, and then with r²SCAN the two lowest that stayed localised. In r²SCAN, at that k-point, the undistorted cell's highest filled orbital is 76% on O and 22% on Zn, counting only what lies within spheres about the atoms. The hole's level is the energy of the highest filled orbital of the distorted, neutral cell.", "The remaining notes are on the crystal's structure and ground state.", "The gap in r²SCAN is typically 20 to 30% too narrow, by our tests."], "caution": "Some of these results are doubtful; see the notes after them.", "values": {"trapping_energy_eV": null}, "structure": {"origin_choice": 2, "cell": {"a": 8.079}, "sites": [["Zn", "8a", 0.125, 0.125, 0.125], ["Al", "16d", 0.5, 0.5, 0.5], ["O", "32e", 0.2641, 0.2641, 0.2641]], "relaxed_in": "r²SCAN", "starting_structure": "a measured one from the Crystallography Open Database"}, "ground_state": {"method": "r²SCAN", "program": "our DFT code", "energy_above_hull_meV_per_atom": 0, "magnetic_order": "none"}, "notes_on_the_results": {"notes": ["The numbers below aren't settled, and the hole may not be trapped at all, since it is spread over many atoms, and bound only by the correction for the cell's size.", "The hole traps itself, and gains 0.23 eV over a free one at the valence-band top. Its level lies 1.00 eV above that edge, and the distortion costs 0.77 eV of that. In this small cell the hole is on the verge of spreading out, so these numbers are for the lowest-energy structure in which it stayed localised. The true polaron may be a little wider, with a slightly different energy, and its level's depth is less certain than usual.", "21% of its orbital is on one O, with 28% in all on two more O and 18% in all on two Zn, up to 5.6 Å away. The first O's 3 bonds to Al, of 1.91 Å, lengthen by between 0.02 and 0.05 Å, and its bond to Zn, of 1.95 Å, lengthens by 0.05 Å.", "These energies already include pydefect's correction for the cell's small size, mostly for the ions' polarisation beyond it. It lowers the hole's energy by 0.40 eV and deepens its level by 0.76 eV, but those parts depend on the supercell, and only the totals belong to the crystal. The correction uses a high-frequency permittivity of 3.2, and a static permittivity of 8.6.", "Other starting structures left the hole on a pair of O that were 2.87 Å apart, 0.15 eV higher. The valence-band top is mixed with Zn's 3d levels, which r²SCAN puts too high. That favours a free hole, so the trapping energy may be too low.", "Hopping barrier: not settled, since at a hop's midpoint the carrier spreads too far for this cell to show whether it is still bound."]}, "run_times": {"this_property": ["Our DFT code, r²SCAN single point (14 atoms, 4×4×4 k-mesh): 7 s on 4 vCPUs (Intel Xeon Platinum 8488C).", "Our DFT code, r²SCAN DFPT Γ-point phonons, permittivity and Born charges with their ground state (14 atoms, 4×4×4 k-mesh, further k-points of its own for the field's response): 27 s on 4 vCPUs (Intel Xeon 6975P-C).", "pydefect, finite-size charge corrections, 5 runs: 3 to 4 s each on 4 vCPUs (AMD EPYC), summing to 17 s."]}}